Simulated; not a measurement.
{"formula": "SrCuMnS3", "space_group": "P2_1/m", "property": "orbital make-up of the electronic states", "method": {"name": "r²SCAN, with Löwdin's projections of the states", "program": "our DFT code", "known_error": "In our tests on 61 crystals, our DFT code and VASP agreed within 0.05 eV on a centre and 1 point on a share nine times in ten, but another choice of orbitals often changes a share by 10 to 60% of itself, and typically moves a centre by 0.1 eV, or by 0.3 for an early metal's d and 0.7 for a metal's p."}, "notes": ["Our DFT code projects the states on free atoms' orbitals, made orthogonal by Löwdin's method, and our own script averages over energy, so counts and shares are approximate.", "A shell's centre is the mean energy of the middle 80% of its filled states, over all its element's atoms, and its marks are the means around their 10% and 90% points. Its count includes its share of the bonds, so a formally empty shell has one too.", "Energies are from the Fermi level, and states are counted down to −12 eV, or −17 for S 3p. A shell may have gaps between its marks, so its centre is a mean and needn't be a level. Weight in a distant band can pull a mark far out, and the centre too.", "Densities of states are of both spins, and are converged to about 5%, except beside narrow peaks and in dips. Those at the Fermi level are averaged over about 0.1 eV, so beside a steep edge they take in its tail.", "The rest of the states lies in shells that aren't named, such as most elements' outer s, or in no orbital, as between the atoms. Most metals' empty p shells aren't projected on, so their neighbours' counts and shares take in part of that weight.", "The empty d shell of Sr is projected on for the shares, and not for the counts.", "The d shell of Sr is wide enough to take in part of the neighbours' states, so its weight at the Fermi level can be too high.", "The remaining notes are on the crystal's structure and ground state.", "Without a U, r²SCAN can turn an insulating sulfide or selenide with moments into a metal, as r²SCAN did GaV₄S₈ in our tests, though most such metals had no gap in HSE06 either.", "r²SCAN can give a metal moments that are too large, or that the real one lacks, and can choose the wrong order."], "structure": {"cell": {"a": 7.751, "b": 3.832, "c": 8.38, "beta": 107.5}, "sites": [["Sr", "2e", 0.2048, 0.25, 0.2433], ["Cu", "2e", 0.0861, 0.25, 0.5918], ["Mn", "2e", 0.6736, 0.25, 0.1499], ["S", "2e", 0.1076, 0.25, 0.8675], ["S", "2e", 0.5485, 0.25, 0.8556], ["S", "2e", 0.7628, 0.25, 0.4532]], "relaxed_in": "r²SCAN", "starting_structure": "a calculated one from the Alexandria database"}, "values": {"filled_shells": {"Cu 3d": {"electrons_per_atom": 9.7, "centre_eV": -2.41, "lower_mark_eV": -4.2, "upper_mark_eV": -0.9}, "Mn 3d": {"electrons_per_atom": 5.2, "centre_eV": -3.48, "lower_mark_eV": -4.9, "upper_mark_eV": -1.5}, "S 3p": {"electrons_per_atom": 5.1, "centre_eV": -3.36, "lower_mark_eV": -5.3, "upper_mark_eV": -0.9}}, "states_at_the_fermi_level_per_eV_per_atom": 0.33, "mean_states_per_eV_per_atom_in_ranges_from_the_fermi_level": {"−1.5 to 0 eV": 0.66, "−0.3 to 0 eV": 0.2, "0 to 0.3 eV": 0.56, "0 to 1.5 eV": 0.13}, "shares_at_the_fermi_level_percent": {"S 3p": 53, "Mn 3d": 21, "Cu 3d": 17, "Sr 4d": 4, "the rest": 5}, "states_at_the_fermi_level_per_eV_per_atom_of_its_element": {"Sr 4d": 0.079, "Cu 3d": 0.35, "Mn 3d": 0.43, "S 3p": 0.35}}, "ground_state": {"method": "r²SCAN", "program": "our DFT code", "energy_above_hull_meV_per_atom": 63, "magnetic_order": "antiferromagnetic"}, "notes_on_the_results": {"notes": ["Within 1.5 eV of the Fermi level the density of states, per eV and atom and averaged over about 0.1 eV, is highest (1.04) at −1.25 eV. Unaveraged, it is under 0.002, as in a gap or a very light band, from about +0.33 to +1.13 eV."]}, "run_times": {"this_property": ["Our DFT code, r²SCAN single point with density of states, 2 runs (12 atoms, 225 k-points, 1,377-point k-mesh for the density of states, spin-polarised): 2.8 to 3.5 min each on 16 vCPUs (AMD EPYC).", "Of these, the runs added for the analysis of the shells (methods run: r²SCAN) used 45 vCPU-minutes.", "Of these, the runs added for the analysis of the Fermi level (methods run: r²SCAN) used 55 vCPU-minutes.", "A calculation may also rest on runs that weren't added for it."]}}